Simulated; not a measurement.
{"formula": "ScNpO3", "space_group": "Pnma", "property": "effective masses", "method": {"name": "r²SCAN without spin–orbit coupling or phonons, as the bare bands' conductivity masses, averaged over each edge's carriers at 300 K", "program": "The DFT code and BoltzTraP2 26.3.1"}, "notes": ["A carrier's mass is the harmonic mean over directions.", "The distance to the next band is the least at one k-point, among the states within 0.1 eV of the edge.", "The moments are held in their order, which a real crystal may have lost at 300 K. Another order, even of nearly the same energy, can halve or double a heavy mass.", "In reality an actinide's 5f bands are much changed by spin–orbit coupling and by correlation, which are left out, so the figures for any edge that is made of them are only a rough guide.", "Coordinates of k are in the reciprocal axes of the conventional cell.", "The remaining notes are on the crystal's structure and ground state.", "A partly filled 5f shell has several states in r²SCAN, and a calculation can end in one that is up to 0.1 eV per atom above the lowest, with another gap and another ranking of the magnetic orders.", "The ground state's moments on neptunium are the spins alone, without the orbital moments that spin–orbit coupling brings. The real moments on neptunium, and their order, may be quite different, or they may vanish.", "r²SCAN puts the filled 5f levels of neptunium too high and the empty ones too low, so the real gap may be much wider than r²SCAN's, as it was by 1.5 to 2 eV in our tests of three dioxides.", "With spin–orbit coupling a gap in r²SCAN is usually too narrow, so it needn't be nearer the real one than the gap without.", "r²SCAN can choose the wrong magnetic order, or give one to a crystal that really has none."], "caution": "Some of these results are doubtful; see the notes after them.", "structure": {"cell": {"a": 5.824, "b": 7.997, "c": 5.575}, "sites": [["Sc", "4a", 0, 0, 0], ["Np", "4c", 0.0544, 0.25, 0.4887], ["O", "4c", 0.4632, 0.25, 0.606], ["O", "8d", 0.1931, 0.553, 0.6908]], "relaxed_in": "r²SCAN", "starting_structure": "a calculated one from the Open Quantum Materials Database"}, "values": {"electron_mass_mₑ": 6.0, "electron_masses_by_direction_mₑ": {"along b": 4.9, "along a": 5.4, "along c": 9.3}, "electron_density_of_states_mass_mₑ": 8.9, "effective_density_of_conduction_states_at_300_K_per_cm3": 6.6e+20, "conduction_bottom_at": "near k = (0, 0, 0.14)", "distance_to_the_next_conduction_band_of_its_spin_eV": 0.0, "hole_mass_mₑ": 29, "hole_masses_by_direction_mₑ": {"along c": 26, "along b": 29, "along a": 33}, "hole_density_of_states_mass_mₑ": 23, "effective_density_of_valence_states_at_300_K_per_cm3": 2.8e+21, "valence_top_at": "zone-boundary point k = (0.5, 0, 0)", "distance_to_the_next_valence_band_of_its_spin_eV": 0.0}, "ground_state": {"method": "r²SCAN", "program": "dft", "energy_above_hull_meV_per_atom": 0, "magnetic_order": "antiferromagnetic"}, "notes_on_the_results": {"notes": ["HSE06 puts the conduction bottom at Γ, so the electrons' masses may differ from these.", "The gap of these bands, 1.69 eV, is well under HSE06's, 3.10, so their edges may be other states than the real ones, or have other shapes."], "on_the_method": {"known_error": "We have no test on magnets or on bands as narrow as its electrons' and holes', whose masses depend strongly on the functional, and whose real carriers often hop as small polarons."}}, "run_times": {"this_property": ["r²SCAN single point with band energies, 6 runs (20 atoms, 150 k-points, spin-polarised): from 58 s (bands at 1 k-point) to 6.3 min (bands at 320 k-points) on 16 vCPUs, summing to 19 min.", "BoltzTraP2, band interpolation and Boltzmann transport (20 atoms, 30 bands, 251 irreducible k-points): 12 s on 4 vCPUs (Intel Xeon).", "Together these used 5.0 vCPU-hours."]}}